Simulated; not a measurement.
{"formula": "YH2", "space_group": "Fm-3m", "property": "relaxed structure and ground state", "method": {"name": "r²SCAN", "program": "ABINIT 10.8.3", "in_general": "The crystal is relaxed with density functional theory in ABINIT, a plane-wave PAW code, using r²SCAN, a meta-GGA functional, with spin. DFT starts from a learned potential's guess (PET-MAD or PET-OMat) where that lies near the starting structure, and from the starting structure too where the guess goes far. A few collinear magnetic orders are tried wherever a moment survives, and the relaxation keeps the starting symmetry unless such an order lowers it. All this is at 0 K, for perfectly ordered crystals, without zero-point energy, spin–orbit coupling, a Hubbard U or long-range dispersion forces. ABINIT's PAW files are the JTH set, which was made with PBE."}, "structure": {"cell": {"a": 5.2}, "sites": [["Y", "4a", 0, 0, 0], ["H", "8c", 0.25, 0.25, 0.25]], "relaxed_in": "r²SCAN", "starting_structure": "a measured one from the Crystallography Open Database", "before_relaxation": {"space_group": "Fm-3m", "cell": {"a": 5.199}, "sites": [["Y", "4a", 0, 0, 0], ["H", "8c", 0.25, 0.25, 0.25]]}}, "values": {"volume_Å3_per_atom": 11.72, "density_g_per_cm3": 4.29, "formation_energy_eV_per_atom": -0.801, "band_gap_eV": 0.0, "magnetic_order": "none"}, "measured": ["Measured at an unlisted temperature: a = 5.199 Å (Wyckoff, Crystal Structures, volume 1, 1963; COD 9009050). The relaxed volume is 0.1% larger."], "notes_on_the_results": {"notes": ["Relaxed YH₂: space group Fm-3m, 3 atoms in the primitive cell, 11.72 Å³ per atom, 4.29 g/cm³", "Neighbours: Y has 8 H at 2.25 Å and 12 Y at 3.68 Å [YH₈ cube]. H has 4 Y at 2.25 Å.", "Formation energy: −0.801 eV per atom, from hcp Y (space group P6_3/mmc, ferromagnetic in r²SCAN, unlike the real metal; the moments lower it by about 40 meV per atom) and H₂ molecules.", "Magnetism: no moments. Weak ones appear on a coarse mesh of k-points, but not on the finest.", "Band gap (r²SCAN): none, so it is a metal. The density of states at the Fermi level, averaged over about 0.1 eV, is 0.22 per eV per atom."]}, "run_times": {"this_calculation": ["The learned potential PET-MAD, first guess at the structure, which DFT may not use (3 atoms): 15 s on 4 vCPUs (Intel Xeon).", "ABINIT, r²SCAN single point, 3 runs (3 atoms, light settings): from 18 s (9×9×9 k-mesh) to 46 s (9×9×9 k-mesh, spin-polarised) on 16 vCPUs (AMD EPYC), summing to 93 s.", "The learned potential PET-OMat, finite-difference Hessian to precondition DFT's relaxation, 3 runs (3 atoms): 9 to 10 s each on 4 vCPUs (Intel Xeon), summing to 28 s.", "ABINIT, r²SCAN relaxation, 3 runs (3 atoms, spin-polarised): from 98 s (8×8×8 k-mesh, 2 steps) to 3.9 min (15×15×15 k-mesh, 3 steps) on 16 vCPUs (AMD EPYC), summing to 7.3 min.", "ABINIT, r²SCAN single point with band energies (3 atoms, 11×11×11 k-mesh, bands at 108 k-points): 36 s on 16 vCPUs (AMD EPYC).", "Together these used 2.6 vCPU-hours."]}}